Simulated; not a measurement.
{"series": "Interstitials at the perfect screw dislocation (shuffle set) in ZnS", "what_changes": "the defect", "about": "These values are gathered from the members' own records, and the series may have further members that aren't given here. A pair of members is compared in the methods that have both. The methods disagree on it if two put it in opposite orders, each by more than any stated margin, and it's otherwise too close to tell if one is within that margin. Signs are counted likewise. A percentage is null where the mean size is within the margin. Agreement between methods doesn't show that they're right.", "quantities": [{"quantity": "the binding energy at the best place found, with the Fermi level at mid-gap unless a note says otherwise, in eV (positive for attraction)", "methods_and_checks": ["Plane-wave PAW DFT, on periodic arrays of dislocations 1 to 4 nm apart. r²SCAN relaxed the structures, and the other methods are single points. This kind of calculation missed its small check against measurements. In Si, r²SCAN binds neutral O 44% and neutral B 90% more strongly than measured, and neutral Au 53% more weakly, though measurements average over sites. A weaker check of sites, mostly against images of nitride alloys, passed with 9 of 10: in eight cases in GaN, AlN and diamond (four from one experiment) r²SCAN puts the solute on the observed side of the core, as its size alone would, and in GaN it picks the dislocation that gathers more Al, but not the one that gathers more Mg. Binding energies in other hosts, and the charge levels, are unchecked."], "members": [{"member": "H", "note": "Its charge is +1 at the core and +1 in the perfect crystal. Its record lists doubts.", "r²SCAN": 1.0, "HSE06": 0.87, "dielectric-dependent r²SCAN hybrid": 1.0}, {"member": "Li", "note": "Its charge is +1 at the core and +1 in the perfect crystal. Its record lists doubts.", "r²SCAN": 0.2, "HSE06": 0.06, "dielectric-dependent r²SCAN hybrid": 0.16}, {"member": "Na", "note": "Its charge is +1 at the core and +1 in the perfect crystal. Its record lists doubts.", "r²SCAN": 0.84, "HSE06": 0.72, "dielectric-dependent r²SCAN hybrid": 0.81}, {"member": "Cl", "note": "Its charge is +1 at the core and +1 in the perfect crystal. Its record lists doubts.", "r²SCAN": 2.58, "HSE06": 2.51, "dielectric-dependent r²SCAN hybrid": 2.6}, {"member": "Cu", "note": "Its charge is +1 at the core and +1 in the perfect crystal. Its record lists doubts.", "r²SCAN": 0.93, "HSE06": 0.65, "dielectric-dependent r²SCAN hybrid": 0.82}, {"member": "Ag", "note": "Its charge is +1 at the core and +1 in the perfect crystal. Its record lists doubts.", "r²SCAN": 1.34, "HSE06": 1.14, "dielectric-dependent r²SCAN hybrid": 1.28}], "agreement": {"margin": 0.03, "all methods": {"on_each_member's_sign": {"agree": 6, "disagree": 0}, "on_each_pair's_order": {"agree": 14, "disagree": 1}}, "HSE06 against r²SCAN": {"on_each_member's_sign": {"agree": 6, "disagree": 0}, "on_each_pair's_order": {"agree": 14, "disagree": 1}, "mean_difference": -0.157, "mean_absolute_difference_as_percent_of_the_mean_size": 13.6, "mean_absolute_difference_in_changes_between_members_as_percent_of_their_mean_size": 9.7}, "dielectric-dependent r²SCAN hybrid against r²SCAN": {"on_each_member's_sign": {"agree": 6, "disagree": 0}, "on_each_pair's_order": {"agree": 14, "disagree": 0, "too_close_to_tell": 1}, "mean_difference": -0.0367, "mean_absolute_difference_as_percent_of_the_mean_size": 3.8, "mean_absolute_difference_in_changes_between_members_as_percent_of_their_mean_size": 6.2}}}]}